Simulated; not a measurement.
{"formula": "BaFe2In9", "space_group": "P6/mmm", "property": "relaxed structure and formation energy", "method": {"name": "r²SCAN", "program": "dft", "known_error": "On magnetic metals in our tests, it missed measured formation enthalpies by 0.08 eV per atom and volumes by 2% on average. Its competing phases and elements may have used any of our builds. Put on one zero, their energies agreed within 0.13 meV per atom in nine of ten, but about one magnetic run in fifty ended in another state."}, "notes": ["A learned potential took the relaxation's first steps, and DFT finished it. No distortion of lower symmetry was looked for, except any that an order of spins or orbitals brings, so the crystal may be unstable against one.", "The hull is built from a list of measured and predicted phases of these elements, in the same method. Most of those were relaxed by a learned potential and then loosely by DFT, which in a few left the potential's cell as it was.", "In our tests the cohesive energies of 22 transition metals missed by 0.4 eV per atom on average, and a compound carries its elements' errors in proportion.", "The states at the Fermi level are averaged over about 0.1 eV.", "A label such as In1 counts that element's sites, in the structure's order.", "Our list of phases has no other structure of this formula, so none was compared.", "r²SCAN puts the magnetic metals Cr, Fe and Co too low in energy beside many of their compounds, so one that has been made can seem unstable, most of all where that element is among its competing phases. In our tests, the formation energies of CoSb, Co₂P, Zr₂Co, HfCo₂, FeGe, FeSi and Cr₃Si lay about 0.1 to 0.2 eV per atom above measured ones, but those of Pt's alloys with Cr or Fe (CrPt₃, FePt, FePt₃ and Fe₃Pt) lay about as far below.", "r²SCAN can give a metal moments that are too large, or that the real one lacks, and can choose the wrong order."], "structure": {"cell": {"a": 8.917, "c": 4.264}, "sites": [["Ba", "1a", 0, 0, 0], ["Fe", "2c", "1/3", "2/3", 0], ["In", "3f", 0.5, 0, 0], ["In", "6m", 0.2075, 0.415, 0.5]], "relaxed_in": "r²SCAN", "before_relaxation": {"source": "a calculated one from the Alexandria database", "space_group": "P6/mmm", "cell": {"a": 8.929, "c": 4.248}, "sites": [["Ba", "1a", 0, 0, 0], ["Fe", "2c", "1/3", "2/3", 0], ["In", "3f", 0.5, 0, 0], ["In", "6m", 0.2079, 0.4158, 0.5]]}}, "values": {"formation_energy_eV_per_atom": -0.122, "energy_above_hull_meV_per_atom": 95, "cohesive_energy_eV_per_atom": 2.87, "band_gap_eV": 0.0, "states_at_fermi_level_per_eV_per_atom": 0.32, "unenhanced_sommerfeld_coefficient_mJ_per_K2_per_mol_of_atoms": 0.76, "density_g_per_cm3": 7.25, "volume_Å3_per_atom": 24.47, "magnetic_order": "antiferromagnetic", "kind_of_order_is_decided_in_this_method": true, "net_moment_μB_per_formula_unit": 0.0, "dimensions_of_bonding": 3, "is_polar": false, "nearest_neighbours_Å": {"Fe–In": 2.57, "Ba–In": 3.85}, "neighbours": {"Ba": "12 In at 3.85 Å and 2 Ba at 4.26 Å", "Fe": "9 In (3 at 2.57 and 6 at 2.88 Å) [tricapped trigonal prism]", "In1": "2 Fe at 2.57 Å (180° apart) and 8 In at 3.15 Å", "In2": "2 Fe at 2.88 Å, 8 In (4 at 3.15, 2 at 3.21 and 2 at 3.37 Å) and 2 Ba at 3.85 Å"}, "lowest_mixture_of_other_formulas": [{"formula": "BaIn7", "space_group": "P4/mmm", "share_of_atoms": 0.667, "formation_energy_eV_per_atom": -0.326, "structure_is_by_analogy": true}, {"formula": "Fe", "share_of_atoms": 0.167}, {"formula": "In", "share_of_atoms": 0.167}], "energy_above_that_mixture_meV_per_atom": 95}, "notes_on_the_results": {"notes": ["The formation energy is relative to bcc Ba, ferromagnetic bcc Fe and tetragonal In.", "The relaxed crystal is itself among the listed phases, one built by analogy with a form of BaFe₂Al₉."]}, "run_times": {"relaxation_and_ground_state": ["The learned potential PET-OMat, first guess at the structure, which DFT may not use (12 atoms): 14 s on 4 vCPUs (AMD EPYC).", "r²SCAN single point, 7 runs (12 atoms): from 14 s to 52 s (both of those: 225 k-points, spin-polarised, light settings) on 4 vCPUs, summing to 3.6 min.", "r²SCAN single point, 15 runs (spin-polarised): from 7 s (12 atoms, 250 k-points, light settings) to 38 s (24 atoms, 5×5×5 k-mesh, light settings) on 16 vCPUs, summing to 4.5 min.", "r²SCAN relaxation (12 atoms, 225 k-points, spin-polarised, 4 steps): 11 s on 16 vCPUs (AMD EPYC).", "r²SCAN single point with band energies (24 atoms, 144 k-points, bands at 102 k-points, spin-polarised): 82 s on 16 vCPUs (AMD EPYC).", "Together these used 1.9 vCPU-hours."]}}